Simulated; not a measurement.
{"formula": "V4Zn5", "space_group": "I4/mmm", "property": "Bader charges", "method": {"name": "r²SCAN, with Bader's analysis of the density", "program": "our DFT code", "known_error": "In our tests on over 100 crystals, our DFT code's and VASP's mean charges of an element differed by 0.01 e in the median, and by about 0.3 e at most, in perchlorates, where our DFT code's match a calculation with all the electrons."}, "notes": ["Sites are numbered by element in the order of the structure's list, and are given only where an element's atoms differ by 0.05 e or more.", "A Bader charge is not an oxidation state: in a salt it's usually smaller, and in an alloy it also counts how the atoms share the space.", "Our own script averages the atoms' charges, and gives any maximum of the density on a bond between two like atoms of a non-metal or metalloid to those atoms.", "Electrons between the atoms, as in an electride, count as an atom's unless the density has a maximum there."], "caution": "The crystal's structure or ground state is in some doubt; see the notes after the results.", "values": {"mean_charges_e": {"V": 0.42, "Zn": -0.34}, "charges_of_unlike_sites_e": {"Zn1": -0.19, "Zn2": -0.38}, "mean_basin_volumes_Å3": {"V": 12.3, "Zn": 14.8}}, "structure": {"cell": {"a": 8.728, "c": 3.244}, "sites": [["V", "8i", 0.3421, 0, 0], ["Zn", "2a", 0, 0, 0], ["Zn", "8h", 0.3304, 0.3304, 0]], "relaxed_in": "r²SCAN", "starting_structure": "a calculated one from the Materials Project"}, "ground_state": {"method": "r²SCAN", "program": "our DFT code", "energy_above_hull_meV_per_atom": 39, "magnetic_order": "antiferromagnetic"}, "notes_on_the_results": {"notes": ["The remaining notes are on the crystal's structure and ground state.", "DFT often gives a metal weak moments that the real one lacks, so this one's may not be real."]}, "run_times": {"this_property": ["Our DFT code, r²SCAN single point with Bader charges (9 atoms, 768 k-points, spin-polarised): 23 s on 16 vCPUs (AMD EPYC)."]}}